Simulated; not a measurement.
{"formula": "Ag13Ga5", "space_group": "Pm", "property": "Bader charges", "method": {"name": "r²SCAN, with Bader's analysis of the density", "program": "our DFT code", "known_error": "In our tests on over 100 crystals, our DFT code's and VASP's mean charges of an element differed by 0.01 e in the median, and by about 0.3 e at most, in perchlorates, where our DFT code's match a calculation with all the electrons."}, "notes": ["Sites are numbered by element in the order of the structure's list, and are given only where an element's atoms differ by 0.05 e or more.", "A Bader charge is not an oxidation state: in a salt it's usually smaller, and in an alloy it also counts how the atoms share the space.", "Our own script averages the atoms' charges, and gives any maximum of the density on a bond between two like atoms of a non-metal or metalloid to those atoms.", "Electrons between the atoms, as in an electride, count as an atom's unless the density has a maximum there."], "structure": {"cell": {"a": 7.781, "b": 2.905, "c": 13.411, "beta": 90.04}, "sites": [["Ag", "1a", 0, 0, 0], ["Ag", "1a", 0.0057, 0, 0.7004], ["Ag", "1a", 0.0522, 0, 0.3446], ["Ag", "1a", 0.4976, 0, 0.499], ["Ag", "1a", 0.5013, 0, 0.1941], ["Ag", "1a", 0.5448, 0, 0.849], ["Ag", "1a", 0.8507, 0, 0.5146], ["Ag", "1b", 0.1695, 0.5, 0.1646], ["Ag", "1b", 0.1722, 0.5, 0.5304], ["Ag", "1b", 0.2142, 0.5, 0.8501], ["Ag", "1b", 0.6643, 0.5, 0.6692], ["Ag", "1b", 0.6684, 0.5, 0.029], ["Ag", "1b", 0.7116, 0.5, 0.3441], ["Ga", "1a", 0.3487, 0, 0.0145], ["Ga", "1a", 0.3501, 0, 0.6809], ["Ga", "1a", 0.8502, 0, 0.1821], ["Ga", "1b", 0.3523, 0.5, 0.3479], ["Ga", "1b", 0.8482, 0.5, 0.847]], "relaxed_in": "r²SCAN", "starting_structure": "a calculated one from the Alexandria database"}, "values": {"mean_charges_e": {"Ag": -0.09, "Ga": 0.22}, "charges_of_unlike_sites_e": {"Ag1": -0.12, "Ag2": -0.1, "Ag3": -0.1, "Ag4": -0.1, "Ag5": -0.12, "Ag6": -0.13, "Ag7": -0.03, "Ag8": -0.08, "Ag9": -0.05, "Ag10": -0.08, "Ag11": -0.06, "Ag12": -0.08, "Ag13": -0.06}, "mean_basin_volumes_Å3": {"Ag": 17.5, "Ga": 15.2}}, "ground_state": {"method": "r²SCAN", "program": "our DFT code", "energy_above_hull_meV_per_atom": 2, "magnetic_order": "none"}, "run_times": {"this_property": ["Our DFT code, r²SCAN single point with Bader charges (18 atoms, 300 k-points): 32 s on 16 vCPUs (AMD EPYC)."]}}